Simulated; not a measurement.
{"formula": "MgGeTe2", "space_group": "R-3m", "property": "point defect", "of": {"defect": "interstitial H"}, "method": {"name": "r²SCAN+rVV10 supercell at one k-point, searched from several starting structures in PBEsol, corrected for its size, and set against HSE06's band edges", "program": "VASP 6.6.1, with our DFT code for the band edges and the permittivity, and pydefect 0.10.1 for the correction", "known_error": "Hydrogen's levels were 0.07 eV from measured ones on average in eight semiconductors; formation energies were 0.5 eV off for Schottky and Frenkel pairs, nearly all in halides, and a like calculation of neutral oxygen vacancies was 0.8 eV off."}, "notes": ["H₂ is taken as no richer than at 1000 K and 1 bar, and all else is at 0 K.", "Only its likeliest places were calculated, so a lower one may have been missed. Only the nearest neighbours are listed, so longer bonds may be left out."], "caution": "The crystal's structure or ground state is in some doubt; see the notes after the results.", "structure": {"cell": {"a": 4.226, "c": 20.531}, "sites": [["Mg", "3a", 0, 0, 0], ["Ge", "3b", 0, 0, 0.5], ["Te", "6c", 0, 0, 0.2508]], "relaxed_in": "r²SCAN+rVV10", "starting_structure": "a calculated one from the Alexandria database"}, "values": {"host_band_gap_eV": 0.63, "stable_charges": [1, -1], "transition_levels": [{"charges": "+1/-1", "above_valence_band_eV": 0.31, "below_conduction_band_eV": 0.32}], "formation_energy_with_fermi_level_at_valence_band_top_eV": {"+1": 1.53, "-1": 2.14}, "formation_energy_with_fermi_level_in_mid_gap_eV": 1.83, "growth_for_these_energies": {"favours_the_defect": "most", "chemical_potentials_from_elements_at_0_K_eV": {"H": -0.71}, "in_equilibrium_with": ["H₂ gas at 1000 K and 1 bar"]}}, "ground_state": {"method": "r²SCAN+rVV10", "program": "our DFT code", "energy_above_hull_meV_per_atom": 80, "magnetic_order": "none"}, "notes_on_the_results": {"notes": ["Charges from +1 to −1 were calculated, in a supercell of 48 atoms whose images lie 11.1 Å apart. There, at one mean-value k-point, away from Γ, VASP relaxed eleven defect structures with PBEsol, and then, with r²SCAN+rVV10, the best at each charge that the defect held. A relaxation stops, often at its first step in the second functional, once it is predicted to gain under 4 meV more in the first or 8 meV in the second, and that gain is counted. One that runs out of steps may have up to 50 meV left. The size correction (after Kumagai and Oba) uses a static permittivity of 61 to over 200 by axis.", "Aligned by the mean electrostatic potential, HSE06's valence-band top lies 0.19 eV below r²SCAN+rVV10's, and its conduction-band bottom 0.02 eV above r²SCAN+rVV10's, whose gap is 0.42 eV with the supercell's settings. These values leave out spin–orbit coupling, which narrows the ground state's gap by 0.07 eV. Unless it is said below, a deep level stays put while those edges move, so its depth changes by that edge's shift.", "The level (+1/−1) takes more than one electron at once (negative U), and there the charge 0 lies 0.30 eV higher by a hydrogen-like estimate.", "At a charge of +1, it has 1 Te at 1.81 Å. At a charge of −1, it has 1 Ge at 1.59 Å.", "The remaining notes are on the crystal's structure and ground state.", "In r²SCAN+rVV10, a gap as narrow as this crystal's is often half the real one, or less."]}, "run_times": {"this_property": ["Our DFT code, r²SCAN single point, 2 runs (4 atoms): 5 s (108 k-points) and 5 s (392 k-points) on 4 vCPUs (AMD EPYC).", "Our DFT code, r²SCAN single point with band energies, 5 runs (4 atoms): from 5 s (242 k-points, bands at 19 k-points) to 9 s (242 k-points, bands at 150 k-points) on 4 vCPUs, summing to 33 s.", "Our DFT code, HSE06 single point with band energies (4 atoms, 196 k-points, bands at 7 k-points): 70 s on 16 vCPUs (Intel Xeon).", "Our DFT code, r²SCAN DFPT Γ-point phonons, permittivity and Born charges with their ground state (4 atoms, 196 k-points, 784-point k-mesh for the density and further k-points of its own for the field's response): 92 s on 4 vCPUs (Intel Xeon).", "Our DFT code, r²SCAN DFPT Γ-point phonons with their ground state (4 atoms, 500 k-points): 17 s on 16 vCPUs (Intel Xeon).", "pydefect, finite-size charge corrections, 12 runs: 2 to 3 s each on 4 vCPUs (AMD EPYC), summing to 28 s.", "Its runs, timed or not, include those on the perfect crystal, and any on an element, but not those behind its hull of competing phases."]}}